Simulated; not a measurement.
{"formula": "C14H12CuN6O2S2", "space_group": "P-1", "property": "electric field gradients and quadrupole couplings", "method": {"name": "r²SCAN+rVV10", "program": "dft", "known_error": "In our tests on 74 crystals, none a known magnet or with a U, 83 quadrupole couplings lay typically 10% from the measured ones, but small ones can be far off, and in four salts with nearly degenerate d orbitals Fe's Mössbauer splittings were mostly 1.6 to 3 times too large."}, "notes": ["The gradients are for atoms at rest. Vzz is the tensor's principal value of largest size. A coupling is the size of eQVzz/h, for the isotope's tabulated quadrupole moment Q (Stone, IAEA, INDC(NDS)-0833, 2021). A site's number counts its element's sites in the structure's order.", "The gradients are those of the magnetic state, whose order, uneven filling of the orbitals or slight distortion can give a site a gradient or an asymmetry that the structure's symmetry forbids. Where it makes a site's atoms differ, the largest is given. An NQR line leaves out the hyperfine field of that order, which would split it.", "Our tests had no ²H, and no ¹⁴N in a molecule. Where water or a CH₃, NH₃ or NH₄ group turns, a measured coupling is an average, and can be far smaller.", "The remaining notes are on the crystal's structure and ground state.", "r²SCAN binds monovalent Cu in oxides too weakly against divalent Cu and the metal, by about 0.1 eV for each Cu atom in our test against measurement. So it makes Cu₂O unstable against CuO and Cu, though the real one is stable.", "Without a U, the gap in r²SCAN+rVV10 of a compound with moments on an open d shell can be several times too narrow.", "r²SCAN+rVV10 can choose the wrong magnetic order, or give one to a crystal that really has none."], "caution": "Some of these results are doubtful; see the notes after them.", "values": {"sites": {"Cu": {"Vzz_1e21_V_per_m2": -11.2, "asymmetry": 0.28, "Vzz_axis": "at 89° to its shortest bond (to N)", "isotope": "63Cu", "quadrupole_coupling_size_MHz": 59.6, "highest_NQR_line_MHz": 30.2}, "C1": {"Vzz_1e21_V_per_m2": -2.02, "asymmetry": 0.81}, "C2": {"Vzz_1e21_V_per_m2": 3.4, "asymmetry": 0.35}, "C3": {"Vzz_1e21_V_per_m2": 3.25, "asymmetry": 0.15}, "C4": {"Vzz_1e21_V_per_m2": -3.45, "asymmetry": 0.1}, "C5": {"Vzz_1e21_V_per_m2": 3.31, "asymmetry": 0.93}, "C6": {"Vzz_1e21_V_per_m2": 3.74, "asymmetry": 0.09}, "C7": {"Vzz_1e21_V_per_m2": 3.6, "asymmetry": 0.13}, "O": {"Vzz_1e21_V_per_m2": 10.3, "asymmetry": 0.96, "isotope": "17O", "quadrupole_coupling_size_MHz": 6.38, "highest_NQR_line_MHz": 1.7}, "N1": {"Vzz_1e21_V_per_m2": -5.68, "asymmetry": 0.1, "isotope": "14N", "quadrupole_coupling_size_MHz": 2.81, "highest_NQR_line_MHz": 2.17}, "N2": {"Vzz_1e21_V_per_m2": -4.01, "asymmetry": 0.14, "isotope": "14N", "quadrupole_coupling_size_MHz": 1.98, "highest_NQR_line_MHz": 1.55}, "N3": {"Vzz_1e21_V_per_m2": -5.28, "asymmetry": 0.47, "isotope": "14N", "quadrupole_coupling_size_MHz": 2.61, "highest_NQR_line_MHz": 2.26}, "H1": {"Vzz_1e21_V_per_m2": 2.73, "asymmetry": 0.08, "isotope": "2H", "quadrupole_coupling_size_MHz": 0.188, "highest_NQR_line_MHz": 0.145}, "H2": {"Vzz_1e21_V_per_m2": 2.9, "asymmetry": 0.19, "isotope": "2H", "quadrupole_coupling_size_MHz": 0.201, "highest_NQR_line_MHz": 0.16}, "H3": {"Vzz_1e21_V_per_m2": 2.71, "asymmetry": 0.05, "isotope": "2H", "quadrupole_coupling_size_MHz": 0.187, "highest_NQR_line_MHz": 0.143}, "H4": {"Vzz_1e21_V_per_m2": 2.97, "asymmetry": 0.17, "isotope": "2H", "quadrupole_coupling_size_MHz": 0.205, "highest_NQR_line_MHz": 0.162}, "H5": {"Vzz_1e21_V_per_m2": 2.93, "asymmetry": 0.05, "isotope": "2H", "quadrupole_coupling_size_MHz": 0.203, "highest_NQR_line_MHz": 0.155}, "H6": {"Vzz_1e21_V_per_m2": 2.7, "asymmetry": 0.06, "isotope": "2H", "quadrupole_coupling_size_MHz": 0.186, "highest_NQR_line_MHz": 0.143}, "S": {"Vzz_1e21_V_per_m2": 20.9, "asymmetry": 0.09, "isotope": "33S", "quadrupole_coupling_size_MHz": 35.1, "highest_NQR_line_MHz": 17.6}}}, "structure": {"cell": {"a": 6.513, "b": 7.092, "c": 9.564, "alpha": 98.11, "beta": 92.99, "gamma": 109.02}, "sites": [["Cu", "1a", 0, 0, 0], ["C", "2i", 0.0694, 0.1573, 0.7498], ["C", "2i", 0.1664, 0.9644, 0.2595], ["C", "2i", 0.1733, 0.2585, 0.6458], ["C", "2i", 0.1767, 0.7274, 0.727], ["C", "2i", 0.3927, 0.2548, 0.898], ["C", "2i", 0.3969, 0.3605, 0.6715], ["C", "2i", 0.4918, 0.641, 0.2014], ["O", "2i", 0.2336, 0.0534, 0.1573], ["N", "2i", 0.1786, 0.1571, 0.8731], ["N", "2i", 0.2319, 0.7774, 0.6185], ["N", "2i", 0.2988, 0.9793, 0.3726], ["H", "2i", 0.0821, 0.2598, 0.5479], ["H", "2i", 0.2516, 0.9009, 0.4542], ["H", "2i", 0.3174, 0.562, 0.1782], ["H", "2i", 0.4601, 0.0638, 0.3732], ["H", "2i", 0.4846, 0.4411, 0.5929], ["H", "2i", 0.4719, 0.2474, 0.9986], ["S", "2i", 0.102, 0.6592, 0.8771]], "relaxed_in": "r²SCAN+rVV10", "starting_structure": "a measured one from the Crystallography Open Database"}, "ground_state": {"method": "r²SCAN+rVV10", "program": "dft", "energy_above_hull_meV_per_atom": 207, "magnetic_order": "ferromagnetic", "kind_of_order_is_decided_in_this_method": false}, "notes_on_the_results": {"notes": ["By Löwdin's projections, Cu's d orbitals hold 9.29 electrons, and dxy + dx²−y² − (dxz + dyz)/2 − dz² is −0.57, with z along the axis of Vzz. These counts move charge from anions to cations, so they compare only between sites with like neighbours, and to about 0.03 electron. A positive imbalance makes Vzz more positive, but uneven p orbitals, which aren't counted, often outweigh it.", "Where the asymmetry is near 1, Vzz's sign and axis say little.", "The remaining notes are on the crystal's structure and ground state.", "Its volume ends 6% smaller than in the measured structure from which it began. The calculation leaves out thermal and zero-point expansion.", "The magnetic order is undecided, since the lowest states are too close to rank with confidence."]}, "run_times": {"this_property": ["r²SCAN+rVV10 single point with electric field gradients (37 atoms, 120 k-points, spin-polarised): 52 s on 16 vCPUs (AMD EPYC).", "r²SCAN+rVV10 single point (37 atoms, 120 k-points, spin-polarised): 70 s on 16 vCPUs (AMD EPYC).", "Together these used 33 vCPU-minutes."]}}